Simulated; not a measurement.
{"material": "amorphous Y₀.₈Mg₀.₂O₁.₄ on GaN", "family": "amorphous insulators on GaN and silicon carbide", "design": {"channel": "GaN", "host": "Y", "guest": "Mg", "share": 0.2, "nitrogen": 0}, "what": "one cell of amorphous Y₀.₈Mg₀.₂O₁.₄", "formula": "Mg9Y36O63", "method": "Quenched from the melt with the learned potential PET-MAD, which also gave the vibrations, and relaxed with its cell in r²SCAN (our DFT code). The gap with vibrations is from one snapshot, so its difference from the gap at rest is noisy. A gap is at Γ. It passes over one filled level for every 20 anions, and up to as many empty ones that are spread over fewer than ten atoms. The optical permittivity is from r²SCAN in VASP.", "check_against_measurements": {"summary": "Barriers for holes were compared with 18 photoemission values from three groups, mostly of simple oxides on GaN. A change of insulator within one group's values was 0.63 eV off, against 1.03 eV for predicting no change, but among the metal oxides alone it was hardly better than predicting no change. Barriers for electrons failed the same check (1.6 eV off, no better than no change), and oxynitrides, the interface's own dipole and the other properties are unchecked.", "properties": {"barrier for holes": {"bar": "missed, with an error in a change of 0.63 eV, where 0.5 was allowed and predicting no change gives 1.03", "least_change_taken_as_resolved": "0.65 eV"}}, "failed": {"barrier for electrons": "an error in a change of 1.63 eV, against a bar of 0.50 and 1.60 for predicting no change"}}, "known_limit": "Against 12 measured cases on GaN and SiC, ten of this method's conduction edges were within about 0.8 eV, as often high as low. MgO's was about 3 eV too low, and that of an oxide of Al and Ti 1.5 eV too high. So a change in the barrier for electrons between insulators was no better than predicting none.", "caveats": ["By our own rule, a cell is partly crystallised if its cations' strongest Bragg peak is over half a perfect crystal's. Glassy ones have 0.15 to 0.4 of it, and some lie between.", "The hybrid's gaps of these glasses can miss those of real films by about 2 eV either way. Silica's is 9.9 eV against a measured 8.9 (Afanas'ev and Stesmans, 2000), and MgO's barriers on GaN are 2.3 eV for holes and 0.1 for electrons, against a measured 1.2 and 2.8 (Supardan and colleagues, 2019)."], "quench_ps": 13.8, "partly_crystallised": false, "density_g_cm3": 4.765, "optical_permittivity_zz": 3.713, "gap_ev": {"r2scan": 4.035, "hse06": 5.027, "dielectric_dependent_pbe0": 5.934, "dielectric_dependent_pbe0_with_vibrations": 5.674}, "cations": {"Mg": {"anions_around": 4.667, "median_bond_angstrom": 2.012}, "Y": {"anions_around": 6.25, "median_bond_angstrom": 2.296}}, "largest_force_left_ev_angstrom": 0.028, "structure_from_learned_potential": {"lattice_angstrom": [[11.623, 0.0, 0.0], [0.0, 11.623, 0.0], [0.0, 0.0, 11.623]], "sites_fractional": [["Mg", 0.0855, 0.6953, 0.1609], ["O", 0.8069, 0.0636, 0.5476], ["O", 0.0891, 0.3898, 0.6024], ["Mg", 0.7145, 0.4661, 0.9836], ["Y", 0.2694, 0.9128, 0.1013], ["O", 0.1981, 0.303, 0.2416], ["O", 0.0871, 0.83, 0.0476], ["Y", 0.1594, 0.3037, 0.4398], ["O", 0.4278, 0.1124, 0.8507], ["O", 0.9735, 0.0687, 0.7781], ["O", 0.5664, 0.6589, 0.482], ["O", 0.3671, 0.7853, 0.9487], ["O", 0.6743, 0.7184, 0.8407], ["O", 0.9311, 0.0603, 0.3023], ["Y", 0.2901, 0.4407, 0.1444], ["Mg", 0.0858, 0.673, 0.7273], ["Y", 0.4522, 0.986, 0.3997], ["O", 0.2198, 0.1883, 0.7186], ["Mg", 0.4471, 0.3905, 0.9371], ["Y", 0.9336, 0.9232, 0.1497], ["O", 0.5617, 0.9122, 0.7396], ["Mg", 0.5779, 0.5311, 0.1888], ["Y", 0.7769, 0.6922, 0.1189], ["Y", 0.2271, 0.4183, 0.7248], ["O", 0.7565, 0.8689, 0.2146], ["O", 0.0461, 0.6729, 0.5625], ["O", 0.9362, 0.6233, 0.2155], ["Y", 0.8731, 0.2255, 0.4632], ["O", 0.02, 0.814, 0.7827], ["O", 0.0503, 0.1669, 0.5347], ["O", 0.5495, 0.9434, 0.9809], ["O", 0.2298, 0.6049, 0.7663], ["Y", 0.0529, 0.9523, 0.9066], ["Y", 0.5828, 0.9587, 0.1611], ["O", 0.2483, 0.1323, 0.4072], ["Y", 0.6348, 0.7588, 0.6409], ["O", 0.1638, 0.054, 0.185], ["O", 0.9557, 0.0747, 0.0382], ["O", 0.8466, 0.575, 0.9863], ["Y", 0.2324, 0.0627, 0.5893], ["Mg", 0.3152, 0.1698, 0.24], ["O", 0.4811, 0.6675, 0.712], ["Mg", 0.6448, 0.7493, 0.3634], ["Y", 0.6346, 0.0552, 0.6449], ["Y", 0.8174, 0.1892, 0.9701], ["Y", 0.9397, 0.503, 0.608], ["O", 0.6175, 0.6227, 0.0573], ["Y", 0.4727, 0.2822, 0.4905], ["O", 0.1101, 0.329, 0.8638], ["O", 0.3703, 0.5314, 0.9852], ["Y", 0.431, 0.561, 0.5734], ["Y", 0.5152, 0.6427, 0.8992], ["Y", 0.1181, 0.9846, 0.3579], ["O", 0.8868, 0.5206, 0.4286], ["Y", 0.6879, 0.3838, 0.7214], ["O", 0.8154, 0.3522, 0.8785], ["O", 0.038, 0.8263, 0.2848], ["O", 0.2833, 0.9027, 0.6772], ["O", 0.4215, 0.5298, 0.2458], ["O", 0.4038, 0.0208, 0.2018], ["O", 0.7345, 0.3303, 0.3678], ["O", 0.7935, 0.7867, 0.4491], ["O", 0.6606, 0.1434, 0.0747], ["O", 0.8563, 0.3236, 0.6249], ["O", 0.2311, 0.0072, 0.9358], ["O", 0.4551, 0.2537, 0.3093], ["O", 0.6994, 0.6038, 0.2849], ["O", 0.7927, 0.8541, 0.712], ["O", 0.6263, 0.0696, 0.3149], ["O", 0.9281, 0.3256, 0.0961], ["Y", 0.8592, 0.6971, 0.836], ["O", 0.2892, 0.8811, 0.4042], ["Y", 0.0345, 0.201, 0.1889], ["Y", 0.9882, 0.449, 0.9561], ["Y", 0.2169, 0.7833, 0.5506], ["O", 0.0873, 0.9252, 0.5332], ["O", 0.5674, 0.4297, 0.5554], ["Y", 0.2381, 0.6544, 0.9555], ["Y", 0.6977, 0.5181, 0.4608], ["O", 0.4292, 0.104, 0.5666], ["O", 0.324, 0.3781, 0.5491], ["O", 0.9855, 0.3117, 0.3387], ["O", 0.6049, 0.9216, 0.5018], ["O", 0.6847, 0.4032, 0.14], ["O", 0.984, 0.5583, 0.7896], ["O", 0.7579, 0.5617, 0.6453], ["Y", 0.0191, 0.2374, 0.7105], ["Y", 0.2653, 0.1982, 0.9103], ["O", 0.3693, 0.3364, 0.8059], ["O", 0.8457, 0.8332, 0.9887], ["Y", 0.3945, 0.9234, 0.826], ["O", 0.3027, 0.6421, 0.4684], ["Y", 0.6224, 0.2463, 0.2319], ["O", 0.7079, 0.0934, 0.8413], ["Y", 0.701, 0.9046, 0.8775], ["Y", 0.3728, 0.703, 0.3075], ["Y", 0.8622, 0.4394, 0.2487], ["Mg", 0.5655, 0.1084, 0.9389], ["O", 0.3612, 0.2907, 0.0495], ["O", 0.5883, 0.4535, 0.8728], ["O", 0.2556, 0.728, 0.167], ["O", 0.5831, 0.2352, 0.6638], ["Mg", 0.4234, 0.2071, 0.7166], ["Y", 0.9357, 0.9451, 0.6439], ["O", 0.1288, 0.5397, 0.0639], ["Y", 0.946, 0.6993, 0.3969], ["Y", 0.764, 0.9661, 0.3907], ["O", 0.5166, 0.8267, 0.2867]]}, "structure_after_r2scan": {"lattice_angstrom": [[11.503, 0.395, -0.337], [0.395, 11.522, -0.44], [-0.337, -0.44, 11.679]], "sites_fractional": [["Mg", 0.0867, 0.6949, 0.1587], ["O", 0.8006, 0.0761, 0.5529], ["O", 0.0812, 0.374, 0.6077], ["Mg", 0.7302, 0.4841, 0.9655], ["Y", 0.2576, 0.9039, 0.1056], ["O", 0.2289, 0.2531, 0.121], ["O", 0.1109, 0.7931, 0.0097], ["Y", 0.1639, 0.2938, 0.4609], ["O", 0.4142, 0.1124, 0.8468], ["O", 0.9978, 0.0587, 0.7607], ["O", 0.557, 0.6587, 0.4716], ["O", 0.3736, 0.7863, 0.9637], ["O", 0.6776, 0.7293, 0.8333], ["O", 0.8942, 0.0589, 0.3245], ["Y", 0.3415, 0.4189, 0.144], ["Mg", 0.0917, 0.6729, 0.7467], ["Y", 0.4359, 0.9825, 0.404], ["O", 0.2238, 0.2011, 0.7092], ["Mg", 0.4871, 0.3927, 0.9332], ["Y", 0.8972, 0.9589, 0.1538], ["O", 0.5405, 0.9149, 0.7458], ["Mg", 0.5856, 0.5448, 0.1541], ["Y", 0.7962, 0.7012, 0.1374], ["Y", 0.2209, 0.418, 0.7357], ["O", 0.7376, 0.8797, 0.2196], ["O", 0.0593, 0.6491, 0.5782], ["O", 0.9572, 0.6027, 0.2219], ["Y", 0.8795, 0.2176, 0.4443], ["O", 0.9944, 0.8127, 0.7778], ["O", 0.0689, 0.1369, 0.5123], ["O", 0.5344, 0.9591, 0.987], ["O", 0.2415, 0.6022, 0.7909], ["Y", 0.0462, 0.9521, 0.9076], ["Y", 0.5661, 0.9648, 0.1675], ["O", 0.2908, 0.1577, 0.4004], ["Y", 0.6242, 0.7613, 0.6437], ["O", 0.1112, 0.0157, 0.1912], ["O", 0.9407, 0.0873, 0.0277], ["O", 0.8636, 0.5851, 0.9912], ["Y", 0.2438, 0.0527, 0.595], ["Mg", 0.3319, 0.1739, 0.2394], ["O", 0.4736, 0.6715, 0.7037], ["Mg", 0.6442, 0.7503, 0.37], ["Y", 0.6247, 0.052, 0.6607], ["Y", 0.7964, 0.2206, 0.9863], ["Y", 0.9361, 0.5061, 0.6112], ["O", 0.6432, 0.6376, 0.0442], ["Y", 0.4694, 0.2606, 0.4803], ["O", 0.1075, 0.3218, 0.8631], ["O", 0.4192, 0.5306, 0.0174], ["Y", 0.4316, 0.5489, 0.567], ["Y", 0.5228, 0.653, 0.8907], ["Y", 0.0826, 0.9729, 0.3662], ["O", 0.8894, 0.5216, 0.4299], ["Y", 0.6932, 0.3805, 0.7036], ["O", 0.8241, 0.3536, 0.8664], ["O", 0.9964, 0.8243, 0.2573], ["O", 0.2498, 0.9022, 0.6953], ["O", 0.4586, 0.5286, 0.2513], ["O", 0.3831, 0.0143, 0.2055], ["O", 0.7485, 0.3327, 0.3416], ["O", 0.7965, 0.7925, 0.4519], ["O", 0.6755, 0.1215, 0.105], ["O", 0.8583, 0.323, 0.6109], ["O", 0.221, 0.0175, 0.9509], ["O", 0.4309, 0.3008, 0.2897], ["O", 0.7099, 0.6033, 0.2744], ["O", 0.7635, 0.8949, 0.7141], ["O", 0.5823, 0.0962, 0.3419], ["O", 0.9395, 0.3347, 0.0902], ["Y", 0.8646, 0.7023, 0.8538], ["O", 0.2671, 0.9039, 0.4414], ["Y", 0.0589, 0.1988, 0.1563], ["Y", 0.0063, 0.4515, 0.9669], ["Y", 0.2052, 0.7728, 0.559], ["O", 0.0393, 0.8642, 0.5002], ["O", 0.5716, 0.4145, 0.5271], ["Y", 0.2577, 0.6464, 0.9786], ["Y", 0.694, 0.5119, 0.4454], ["O", 0.4273, 0.0951, 0.5781], ["O", 0.3286, 0.376, 0.5672], ["O", 0.0167, 0.2957, 0.3258], ["O", 0.5964, 0.9168, 0.5056], ["O", 0.691, 0.3915, 0.0998], ["O", 0.9957, 0.5563, 0.7974], ["O", 0.7488, 0.5631, 0.6347], ["Y", 0.0146, 0.2322, 0.712], ["Y", 0.2645, 0.2051, 0.9221], ["O", 0.3613, 0.3433, 0.835], ["O", 0.8426, 0.8436, 0.9982], ["Y", 0.3828, 0.925, 0.8414], ["O", 0.2994, 0.6368, 0.4613], ["Y", 0.6065, 0.2668, 0.2151], ["O", 0.6821, 0.1141, 0.8626], ["Y", 0.6887, 0.9218, 0.888], ["Y", 0.3877, 0.6929, 0.3189], ["Y", 0.8748, 0.438, 0.2477], ["Mg", 0.5427, 0.131, 0.9645], ["O", 0.4662, 0.2775, 0.0489], ["O", 0.5978, 0.4686, 0.8501], ["O", 0.2555, 0.7335, 0.1874], ["O", 0.5708, 0.2423, 0.6652], ["Mg", 0.412, 0.217, 0.7211], ["Y", 0.9196, 0.9311, 0.6395], ["O", 0.1626, 0.5229, 0.069], ["Y", 0.9549, 0.7001, 0.4047], ["Y", 0.7398, 0.9744, 0.4015], ["O", 0.5092, 0.8278, 0.2887]]}, "run_times": ["r²SCAN and HSE06 on the channel's crystal in our DFT code (4 atoms): 11 s on 16 vCPUs (Intel Xeon).", "melt, quench and vibrations of the glass with PET-MAD, 6 runs (108 atoms): 1,664 to 1,764 s each on 4 vCPUs (AMD EPYC).", "r²SCAN relaxation of the glass in our DFT code, 6 runs (108 atoms): 193 to 602 s each on 16 vCPUs (AMD EPYC, Intel Xeon).", "levels of the glass in our DFT code, once with HSE06 and twice with dielectric-dependent PBE0, 6 runs (108 atoms): 225 to 496 s each on 16 vCPUs (AMD EPYC, Intel Xeon).", "melt and quench of the insulator on the channel with PET-MAD, 10 runs (285 atoms): 675 to 1,600 s each on 16 vCPUs (AMD EPYC, Intel Xeon).", "r²SCAN relaxation of the stack in our DFT code, 10 runs (375 atoms): 264 to 811 s each on 16 vCPUs (AMD EPYC, Intel Xeon)."]}